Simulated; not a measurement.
{"material": "amorphous La₀.₆Ta₀.₄O₁.₉ on 4H-SiC", "family": "amorphous insulators on GaN and silicon carbide", "design": {"channel": "4H-SiC", "host": "La", "guest": "Ta", "share": 0.4, "nitrogen": 0}, "what": "one cell of amorphous La₀.₆Ta₀.₄O₁.₉", "formula": "La19Ta13O61", "method": "Quenched from the melt with the learned potential PET-MAD, which also gave the vibrations, and relaxed with its cell in r²SCAN (our DFT code). The gap with vibrations is from one snapshot, so its difference from the gap at rest is noisy. A gap is at Γ. It passes over one filled level for every 20 anions, and up to as many empty ones that are spread over fewer than ten atoms. The optical permittivity is from r²SCAN in VASP.", "check_against_measurements": {"summary": "Barriers for holes were compared with 18 photoemission values from three groups, mostly of simple oxides on GaN. A change of insulator within one group's values was 0.63 eV off, against 1.03 eV for predicting no change, but among the metal oxides alone it was hardly better than predicting no change. Barriers for electrons failed the same check (1.6 eV off, no better than no change), and oxynitrides, the interface's own dipole and the other properties are unchecked.", "properties": {"barrier for holes": {"bar": "missed, with an error in a change of 0.63 eV, where 0.5 was allowed and predicting no change gives 1.03", "least_change_taken_as_resolved": "0.65 eV"}}, "failed": {"barrier for electrons": "an error in a change of 1.63 eV, against a bar of 0.50 and 1.60 for predicting no change"}}, "known_limit": "Against 12 measured cases on GaN and SiC, ten of this method's conduction edges were within about 0.8 eV, as often high as low. MgO's was about 3 eV too low, and that of an oxide of Al and Ti 1.5 eV too high. So a change in the barrier for electrons between insulators was no better than predicting none.", "caveats": ["By our own rule, a cell is partly crystallised if its cations' strongest Bragg peak is over half a perfect crystal's. Glassy ones have 0.15 to 0.4 of it, and some lie between.", "The hybrid's gaps of these glasses can miss those of real films by about 2 eV either way. Silica's is 9.9 eV against a measured 8.9 (Afanas'ev and Stesmans, 2000), and MgO's barriers on GaN are 2.3 eV for holes and 0.1 for electrons, against a measured 1.2 and 2.8 (Supardan and colleagues, 2019)."], "quench_ps": 13.8, "partly_crystallised": false, "density_g_cm3": 6.805, "optical_permittivity_zz": 4.068, "gap_ev": {"r2scan": 4.248, "hse06": 5.29, "dielectric_dependent_pbe0": 6.015, "dielectric_dependent_pbe0_with_vibrations": 5.608}, "cations": {"La": {"anions_around": 7.316, "median_bond_angstrom": 2.522}, "Ta": {"anions_around": 5.692, "median_bond_angstrom": 1.964}}, "largest_force_left_ev_angstrom": 0.026, "structure_from_learned_potential": {"lattice_angstrom": [[11.313, 0.0, 0.0], [0.0, 11.313, 0.0], [0.0, 0.0, 11.313]], "sites_fractional": [["O", 0.2578, 0.3039, 0.48], ["La", 0.6392, 0.6848, 0.2382], ["O", 0.7842, 0.0992, 0.0783], ["La", 0.9186, 0.2269, 0.275], ["O", 0.7923, 0.7804, 0.507], ["O", 0.8412, 0.5325, 0.9507], ["O", 0.7709, 0.373, 0.6676], ["Ta", 0.6164, 0.4023, 0.7358], ["La", 0.9416, 0.9487, 0.0973], ["La", 0.8289, 0.169, 0.6229], ["O", 0.0112, 0.7328, 0.4282], ["O", 0.093, 0.3258, 0.9035], ["O", 0.4992, 0.8458, 0.7122], ["La", 0.4076, 0.15, 0.4823], ["O", 0.6283, 0.7234, 0.0036], ["O", 0.2136, 0.541, 0.2323], ["O", 0.8707, 0.7861, 0.9671], ["Ta", 0.4272, 0.8866, 0.345], ["O", 0.9222, 0.9962, 0.5523], ["La", 0.958, 0.4308, 0.7789], ["O", 0.5181, 0.2751, 0.2905], ["O", 0.7058, 0.3363, 0.0063], ["O", 0.9304, 0.0306, 0.3019], ["O", 0.0804, 0.5906, 0.028], ["O", 0.9801, 0.5047, 0.3912], ["Ta", 0.8755, 0.6363, 0.4688], ["O", 0.4416, 0.0827, 0.6823], ["O", 0.5646, 0.1687, 0.0498], ["Ta", 0.7334, 0.1791, 0.9411], ["O", 0.2049, 0.0816, 0.576], ["La", 0.0386, 0.6612, 0.2137], ["La", 0.402, 0.2127, 0.8717], ["La", 0.7504, 0.9705, 0.4036], ["O", 0.2277, 0.5341, 0.4568], ["O", 0.5686, 0.5179, 0.6181], ["O", 0.0412, 0.1423, 0.0652], ["O", 0.1088, 0.4228, 0.6176], ["Ta", 0.8035, 0.455, 0.1054], ["O", 0.0459, 0.6242, 0.7931], ["La", 0.1666, 0.3987, 0.0808], ["O", 0.0238, 0.2011, 0.7178], ["O", 0.2813, 0.5304, 0.9498], ["La", 0.2741, 0.9162, 0.7711], ["O", 0.2804, 0.2778, 0.7104], ["O", 0.2132, 0.0996, 0.872], ["Ta", 0.564, 0.993, 0.7481], ["O", 0.8732, 0.2256, 0.8714], ["O", 0.7299, 0.8736, 0.213], ["O", 0.2766, 0.6654, 0.7484], ["La", 0.6433, 0.3807, 0.4315], ["O", 0.1972, 0.8097, 0.9305], ["O", 0.741, 0.343, 0.23], ["O", 0.533, 0.0094, 0.3949], ["O", 0.4551, 0.5068, 0.4036], ["La", 0.6122, 0.7134, 0.5953], ["O", 0.4235, 0.3579, 0.0638], ["Ta", 0.7608, 0.6803, 0.9122], ["O", 0.6208, 0.2319, 0.8056], ["O", 0.6943, 0.0201, 0.8713], ["O", 0.4638, 0.0003, 0.8943], ["O", 0.1181, 0.323, 0.278], ["Ta", 0.5668, 0.3148, 0.1398], ["O", 0.0696, 0.8516, 0.2181], ["O", 0.5242, 0.3055, 0.5853], ["Ta", 0.0569, 0.1538, 0.9016], ["O", 0.0258, 0.2613, 0.482], ["La", 0.3609, 0.4471, 0.6134], ["O", 0.3132, 0.7498, 0.3865], ["O", 0.7513, 0.7443, 0.7608], ["La", 0.4771, 0.5533, 0.9754], ["O", 0.6499, 0.5329, 0.8382], ["La", 0.0869, 0.943, 0.4199], ["La", 0.6007, 0.9533, 0.0634], ["O", 0.1135, 0.8528, 0.6493], ["O", 0.9482, 0.385, 0.1222], ["La", 0.9177, 0.8781, 0.7185], ["O", 0.8282, 0.5996, 0.1857], ["O", 0.9791, 0.0054, 0.8702], ["O", 0.7275, 0.5743, 0.415], ["O", 0.9075, 0.5902, 0.6169], ["O", 0.4344, 0.6333, 0.1874], ["Ta", 0.1523, 0.231, 0.6154], ["O", 0.2995, 0.9889, 0.3799], ["O", 0.7674, 0.1959, 0.435], ["O", 0.458, 0.4073, 0.8079], ["Ta", 0.1153, 0.4015, 0.4222], ["Ta", 0.3447, 0.5976, 0.3208], ["La", 0.1334, 0.6559, 0.6017], ["O", 0.548, 0.7765, 0.4075], ["O", 0.4559, 0.8789, 0.1869], ["O", 0.614, 0.4904, 0.1285], ["O", 0.6868, 0.0013, 0.6311], ["Ta", 0.1742, 0.651, 0.8978]]}, "structure_after_r2scan": {"lattice_angstrom": [[11.297, -0.383, -0.074], [-0.383, 11.822, -0.253], [-0.074, -0.253, 10.921]], "sites_fractional": [["O", 0.258, 0.2924, 0.4823], ["La", 0.6463, 0.7008, 0.2406], ["O", 0.772, 0.1193, 0.1001], ["La", 0.9148, 0.2189, 0.2639], ["O", 0.7947, 0.781, 0.4002], ["O", 0.8472, 0.5402, 0.9744], ["O", 0.7822, 0.3623, 0.6843], ["Ta", 0.6215, 0.3868, 0.7426], ["La", 0.9065, 0.9526, 0.0901], ["La", 0.8421, 0.1594, 0.6326], ["O", 0.0296, 0.7173, 0.3763], ["O", 0.1083, 0.3139, 0.9231], ["O", 0.5155, 0.8381, 0.7166], ["La", 0.414, 0.1566, 0.4758], ["O", 0.6386, 0.7083, 0.0092], ["O", 0.2029, 0.5805, 0.2215], ["O", 0.8893, 0.7676, 0.9704], ["Ta", 0.4184, 0.8946, 0.3374], ["O", 0.9115, 0.9778, 0.5562], ["La", 0.9781, 0.4238, 0.8148], ["O", 0.5194, 0.2977, 0.3169], ["O", 0.7068, 0.3412, 0.0148], ["O", 0.9185, 0.0296, 0.3015], ["O", 0.0865, 0.5544, 0.9811], ["O", 0.968, 0.4872, 0.433], ["Ta", 0.8753, 0.6476, 0.4204], ["O", 0.4331, 0.0511, 0.6578], ["O", 0.5551, 0.1825, 0.0667], ["Ta", 0.7263, 0.1848, 0.953], ["O", 0.1904, 0.0725, 0.5829], ["La", 0.0462, 0.6894, 0.1493], ["La", 0.4017, 0.2149, 0.8897], ["La", 0.7353, 0.9763, 0.3988], ["O", 0.2265, 0.5144, 0.4435], ["O", 0.5838, 0.5003, 0.6279], ["O", 0.0261, 0.1384, 0.0783], ["O", 0.1206, 0.4075, 0.6302], ["Ta", 0.8112, 0.46, 0.122], ["O", 0.0536, 0.6087, 0.7635], ["La", 0.1814, 0.415, 0.095], ["O", 0.0314, 0.2013, 0.73], ["O", 0.3017, 0.5457, 0.952], ["La", 0.2616, 0.9424, 0.7624], ["O", 0.2915, 0.2649, 0.7166], ["O", 0.2091, 0.1001, 0.8889], ["Ta", 0.5592, 0.9886, 0.7453], ["O", 0.8731, 0.2175, 0.8855], ["O", 0.7091, 0.8897, 0.1859], ["O", 0.2862, 0.6199, 0.7152], ["La", 0.6849, 0.3744, 0.4554], ["O", 0.209, 0.7869, 0.9053], ["O", 0.7461, 0.3468, 0.2445], ["O", 0.5271, 0.0276, 0.3371], ["O", 0.4421, 0.5827, 0.4658], ["La", 0.5997, 0.691, 0.5789], ["O", 0.423, 0.3613, 0.0811], ["Ta", 0.7616, 0.6687, 0.9085], ["O", 0.6154, 0.2241, 0.815], ["O", 0.6798, 0.0253, 0.8876], ["O", 0.4472, 0.0122, 0.8892], ["O", 0.1105, 0.3348, 0.2819], ["Ta", 0.5683, 0.3267, 0.1596], ["O", 0.0553, 0.8727, 0.1919], ["O", 0.5389, 0.2961, 0.5954], ["Ta", 0.0542, 0.1502, 0.9121], ["O", 0.0235, 0.2429, 0.4865], ["La", 0.3605, 0.4465, 0.62], ["O", 0.3017, 0.7612, 0.3901], ["O", 0.7453, 0.7344, 0.7572], ["La", 0.4927, 0.5427, 0.9865], ["O", 0.665, 0.5243, 0.8475], ["La", 0.0727, 0.9373, 0.4066], ["La", 0.5654, 0.9794, 0.0813], ["O", 0.1175, 0.844, 0.6351], ["O", 0.9493, 0.3892, 0.12], ["La", 0.9231, 0.8574, 0.714], ["O", 0.8503, 0.5995, 0.2231], ["O", 0.9737, 0.0046, 0.8651], ["O", 0.7148, 0.5727, 0.4247], ["O", 0.9098, 0.6742, 0.5846], ["O", 0.4456, 0.6211, 0.2109], ["Ta", 0.1587, 0.2207, 0.6164], ["O", 0.2963, 0.9886, 0.3841], ["O", 0.772, 0.1921, 0.4408], ["O", 0.468, 0.3973, 0.8226], ["Ta", 0.098, 0.3931, 0.4421], ["Ta", 0.3352, 0.6156, 0.3357], ["La", 0.1258, 0.6572, 0.5704], ["O", 0.5471, 0.8129, 0.4088], ["O", 0.4221, 0.8623, 0.1731], ["O", 0.6266, 0.4923, 0.1486], ["O", 0.679, 0.0139, 0.6269], ["Ta", 0.1957, 0.6346, 0.8648]]}, "run_times": ["r²SCAN and HSE06 on the channel's crystal in our DFT code (8 atoms): 8 s on 16 vCPUs (Intel Xeon).", "melt, quench and vibrations of the glass with PET-MAD, 6 runs (93 atoms): 707 to 1,874 s each on 4 vCPUs (AMD EPYC, Intel Xeon).", "r²SCAN relaxation of the glass in our DFT code, 6 runs (93 atoms): 169 to 746 s each on 16 vCPUs (AMD EPYC, Intel Xeon).", "levels of the glass in our DFT code, once with HSE06 and twice with dielectric-dependent PBE0, 6 runs (93 atoms): 213 to 417 s each on 16 vCPUs (AMD EPYC, Intel Xeon).", "melt and quench of the insulator on the channel with PET-MAD, 10 runs (267 atoms): 1,206 to 1,917 s each on 16 vCPUs (AMD EPYC).", "r²SCAN relaxation of the stack in our DFT code, 10 runs (363 atoms): 194 to 410 s each on 16 vCPUs (AMD EPYC, Intel Xeon)."]}